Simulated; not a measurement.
{"formula": "Ca2Ir5InB2", "space_group": "P4/mbm", "property": "electric field gradients and quadrupole couplings", "method": {"name": "r²SCAN", "program": "dft", "known_error": "These runs use's own PAW data, which differ from the ground state's."}, "notes": ["The gradients are for atoms at rest. Vzz is the tensor's principal value of largest size. A coupling is the size of eQVzz/h, for the isotope's tabulated quadrupole moment Q (Stone, IAEA, INDC(NDS)-0833, 2021). A site's number counts its element's sites in the structure's order.", "Spin–orbit coupling is left out, which can move the gradients at and beside Ir and In. In our tests it moved some heavy elements' by next to nothing, and Bi's in Bi₂Se₃ by over half."], "caution": "Some of these results are doubtful; see the notes after them.", "structure": {"cell": {"a": 9.9, "c": 3.012}, "sites": [["Ca", "4g", 0.1783, 0.6783, 0], ["Ir", "2c", 0, 0.5, 0.5], ["Ir", "8j", 0.0685, 0.2283, 0.5], ["In", "2a", 0, 0, 0], ["B", "4g", 0.3797, 0.8797, 0]], "relaxed_in": "r²SCAN", "starting_structure": "a calculated one from the Alexandria database"}, "values": {"sites": {"Ca": {"Vzz_1e21_V_per_m2": 4.29, "asymmetry": 0.26, "isotope": "43Ca", "quadrupole_coupling_size_MHz": 4.23, "highest_NQR_line_MHz": 0.9}, "Ir1": {"Vzz_1e21_V_per_m2": -10.8, "asymmetry": 0.81, "Vzz_axis": "at right angles to c", "isotope": "191Ir", "quadrupole_coupling_size_MHz": 214, "highest_NQR_line_MHz": 118}, "Ir2": {"Vzz_1e21_V_per_m2": -13.9, "asymmetry": 0.97, "isotope": "191Ir", "quadrupole_coupling_size_MHz": 275, "highest_NQR_line_MHz": 158}, "In": {"Vzz_1e21_V_per_m2": 8.42, "asymmetry": 0.0, "isotope": "115In", "quadrupole_coupling_size_MHz": 157, "highest_NQR_line_MHz": 26.2}, "B": {"Vzz_1e21_V_per_m2": -0.27, "asymmetry": 0.81, "isotope": "11B", "quadrupole_coupling_size_MHz": 0.268, "highest_NQR_line_MHz": 0.148}}}, "ground_state": {"method": "r²SCAN", "program": "dft", "energy_above_hull_meV_per_atom": 70, "magnetic_order": "none"}, "notes_on_the_results": {"notes": ["At Ir2, a coarser mesh of k-points changes the gradient by 7%.", "By Löwdin's projections in the DFT code, Ir1's d orbitals hold 7.90 electrons, and dxy + dx²−y² − (dxz + dyz)/2 − dz² is +0.29, with z along the axis of Vzz; Ir2's d orbitals hold 8.05 electrons, and dxy + dx²−y² − (dxz + dyz)/2 − dz² is +0.10, with z along the axis of Vzz. These counts move charge from anions to cations, so they compare only between sites with like neighbours, and to about 0.03 electron. A positive imbalance makes Vzz more positive, but uneven p orbitals, which aren't counted, often outweigh it.", "The gradient at Ir1 and Ir2 is less sure than the known error says.", "At Ca, In and B, a coarser mesh of k-points may change the gradient by up to a quarter, or by 0.04 × 10²¹ V/m² where it is small.", "Where the asymmetry is near 1, Vzz's sign and axis say little."]}, "run_times": {"this_property": ["r²SCAN single point with electric field gradients (20 atoms, 650 k-points): 56 s on 4 vCPUs (Intel Xeon).", "r²SCAN single point with electric field gradients on a coarser k-mesh as a check (20 atoms, 288 k-points): 58 s on 4 vCPUs (Intel Xeon).", "r²SCAN single point (20 atoms, 288 k-points): 20 s on 16 vCPUs (Intel Xeon).", "Together these used 13 vCPU-minutes."]}}